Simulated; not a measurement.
{"formula": "YFeCoSi2", "space_group": "I-4m2", "property": "band gap", "method": {"name": "HSE06, without phonons or spin–orbit coupling", "program": "dft", "known_error": "In our tests HSE06 closed several narrow gaps, of up to 0.3 eV, and an optical one of 0.75 eV. A zero can also be false where the real crystal has a lower symmetry."}, "notes": ["The remaining notes are on the crystal's structure and ground state.", "r²SCAN puts the magnetic metals Cr, Fe and Co too low in energy beside many of their compounds, so one that has been made can seem unstable, most of all where that element is among its competing phases."], "caution": "Some of these results are doubtful; see the notes after them.", "values": {"band_gap_eV": 0.0, "sizes_of_the_largest_moments_within_atomic_spheres_μB": {"Fe": 2.02, "Co": 1.44}}, "structure": {"cell": {"a": 3.921, "c": 9.548}, "sites": [["Y", "2a", 0, 0, 0], ["Fe", "2c", 0, 0.5, 0.25], ["Co", "2d", 0, 0.5, 0.75], ["Si", "4e", 0, 0, 0.3669]], "relaxed_in": "r²SCAN", "starting_structure": "a calculated one from the Open Quantum Materials Database"}, "ground_state": {"method": "r²SCAN", "program": "dft", "energy_above_hull_meV_per_atom": 19, "band_gap_eV": 0.0, "magnetic_order": "ferrimagnetic"}, "notes_on_the_results": {"notes": ["Neither spin has a gap at the Fermi level in HSE06.", "The moments change markedly in HSE06: one on Fe is 2.02 μB, against 0.80 μB in r²SCAN.", "In a metal a hybrid usually overstates the moments of d electrons, so the larger moment needn't be the right one.", "HSE06's run for the gap ends with other moments than the ground state's: the net moment per formula unit goes from 0.22 to 0.62 μB.", "The remaining notes are on the crystal's structure and ground state.", "DFT often gives a metal weak moments that the real one lacks, so this one's may not be real."]}, "run_times": {"this_property": ["HSE06 single point with band energies (5 atoms, 243 k-points, bands at 9 k-points, spin-polarised): 6.8 min on 16 vCPUs (AMD EPYC).", "HSE06 single point (5 atoms, 243 k-points, spin-polarised): 60 s on 16 vCPUs (AMD EPYC).", "Together these used 2.1 vCPU-hours."]}}